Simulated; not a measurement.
{"formula": "YIr2Al2", "space_group": "I4/mmm", "property": "orbital make-up of the electronic states", "method": {"name": "r²SCAN, with Löwdin's projections of the states", "program": "our DFT code", "known_error": "In our tests on 61 crystals, our DFT code and VASP agreed within 0.05 eV on a centre and 1 point on a share nine times in ten, but another choice of orbitals often changes a share by 10 to 60% of itself, and typically moves a centre by 0.1 eV, or by 0.3 for an early metal's d and 0.7 for a metal's p."}, "notes": ["Our DFT code projects the states on free atoms' orbitals, made orthogonal by Löwdin's method, and our own script averages over energy, so counts and shares are approximate.", "A shell's centre is the mean energy of the middle 80% of its filled states, over all its element's atoms, and its marks are the means around their 10% and 90% points. Its count includes its share of the bonds, so a formally empty shell has one too.", "Energies are from the Fermi level, and states are counted down to −12 eV, or −17 for Y 4d and Al 3p. A shell may have gaps between its marks, so its centre is a mean and needn't be a level. Weight in a distant band can pull a mark far out, and the centre too.", "Densities of states are of both spins, and are converged to about 5%, except beside narrow peaks and in dips. Those at the Fermi level are averaged over about 0.1 eV, so beside a steep edge they take in its tail.", "The rest of the states lies in shells that aren't named, such as most elements' outer s, or in no orbital, as between the atoms. Most metals' empty p shells aren't projected on, so their neighbours' counts and shares take in part of that weight.", "The d shell of Y is wide enough to take in part of the neighbours' states, so its weight in the filled states and at the Fermi level can be too high.", "These states are calculated without spin–orbit coupling, which would split Ir 5d."], "structure": {"cell": {"a": 3.935, "c": 11.511}, "sites": [["Y", "2a", 0, 0, 0], ["Ir", "4e", 0, 0, 0.3856], ["Al", "4d", 0, 0.5, 0.25]], "relaxed_in": "r²SCAN", "starting_structure": "a calculated one from the Open Quantum Materials Database"}, "values": {"filled_shells": {"Y 4d": {"electrons_per_atom": 1.9, "centre_eV": -3.05, "lower_mark_eV": -5.6, "upper_mark_eV": -0.5}, "Ir 5d": {"electrons_per_atom": 8.2, "centre_eV": -2.88, "lower_mark_eV": -4.6, "upper_mark_eV": -1.3}, "Al 3p": {"electrons_per_atom": 2.1, "centre_eV": -4.02, "lower_mark_eV": -7.4, "upper_mark_eV": -0.8}}, "states_at_the_fermi_level_per_eV_per_atom": 0.47, "mean_states_per_eV_per_atom_in_ranges_from_the_fermi_level": {"−1.5 to 0 eV": 0.44, "−0.3 to 0 eV": 0.52, "0 to 0.3 eV": 0.44, "0 to 1.5 eV": 0.54}, "shares_at_the_fermi_level_percent": {"Ir 5d": 34, "Al 3p": 26, "Y 4d": 19, "the rest": 20}, "states_at_the_fermi_level_per_eV_per_atom_of_its_element": {"Y 4d": 0.46, "Ir 5d": 0.4, "Al 3p": 0.31}}, "ground_state": {"method": "r²SCAN", "program": "our DFT code", "energy_above_hull_meV_per_atom": 72, "magnetic_order": "none"}, "notes_on_the_results": {"notes": ["Within 1.5 eV of the Fermi level the density of states, per eV and atom and averaged over about 0.1 eV, is highest (0.87) at the lower end of that range. Within 1.5 eV of the Fermi level it is lowest (0.34) at −1.35 eV."]}, "run_times": {"this_property": ["Our DFT code, r²SCAN single point with density of states (5 atoms, 10×10×10 k-mesh, 18×18×18 k-mesh for the density of states): 5 s on 16 vCPUs (AMD EPYC)."]}}